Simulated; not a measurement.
{"formula": "BaRh2Zn", "space_group": "R3m", "property": "orbital make-up of the electronic states", "method": {"name": "r²SCAN, with Löwdin's projections of the states", "program": "our DFT code", "known_error": "In our tests on 61 crystals, our DFT code and VASP agreed within 0.05 eV on a centre and 1 point on a share nine times in ten, but another choice of orbitals often changes a share by 10 to 60% of itself, and typically moves a centre by 0.1 eV, or by 0.3 for an early metal's d and 0.7 for a metal's p."}, "notes": ["Our DFT code projects the states on free atoms' orbitals, made orthogonal by Löwdin's method, and our own script averages over energy, so counts and shares are approximate.", "A shell's centre is the mean energy of the middle 80% of its filled states, over all its element's atoms, and its marks are the means around their 10% and 90% points. Its count includes its share of the bonds, so a formally empty shell has one too.", "In our tests against measurement (in arXiv:1505.05245 and arXiv:2007.11150), r²SCAN put the d states of Zn and Cd 1.6 to 3.2 eV too high.", "Energies are from the Fermi level, and states are counted down to −12 eV, or −17 for Ba 5p and Zn 3d. A shell may have gaps between its marks, so its centre is a mean and needn't be a level. Weight in a distant band can pull a mark far out, and the centre too.", "Densities of states are of both spins, and are converged to about 5%, except beside narrow peaks and in dips. Those at the Fermi level are averaged over about 0.1 eV, so beside a steep edge they take in its tail.", "The rest of the states lies in shells that aren't named, such as most elements' outer s, or in no orbital, as between the atoms. Most metals' empty p shells aren't projected on, so their neighbours' counts and shares take in part of that weight.", "The empty d shell of Ba is projected on for the shares, and not for the counts.", "The d shell of Ba is wide enough to take in part of the neighbours' states, so its weight at the Fermi level can be too high.", "These states are calculated without spin–orbit coupling, which would split Ba 5p."], "caution": "The crystal's structure or ground state is in some doubt; see the notes after the results.", "values": {"filled_shells": {"Ba 5p": {"electrons_per_atom": 6.0, "centre_eV": -13.7, "lower_mark_eV": -13.9, "upper_mark_eV": -13.6}, "Rh 4d": {"electrons_per_atom": 8.6, "centre_eV": -2.2, "lower_mark_eV": -4.1, "upper_mark_eV": -0.5}, "Zn 3d": {"electrons_per_atom": 10.0, "centre_eV": -7.25, "lower_mark_eV": -7.4, "upper_mark_eV": -7.0}}, "states_at_the_fermi_level_per_eV_per_atom": 0.85, "mean_states_per_eV_per_atom_in_ranges_from_the_fermi_level": {"−1.5 to 0 eV": 1.06, "−0.3 to 0 eV": 0.92, "0 to 0.3 eV": 0.45, "0 to 1.5 eV": 0.61}, "shares_at_the_fermi_level_percent": {"Rh 4d": 88, "Ba 5d": 4, "Zn 3d": 1, "the rest": 8}, "states_at_the_fermi_level_per_eV_per_atom_of_its_element": {"Ba 5d": 0.12, "Rh 4d": 1.49, "Zn 3d": 0.021}}, "structure": {"cell": {"a": 4.404, "c": 16.63}, "sites": [["Ba", "3a", 0, 0, 0], ["Rh", "3a", 0, 0, 0.1828], ["Rh", "3a", 0, 0, 0.5057], ["Zn", "3a", 0, 0, 0.8148]], "relaxed_in": "r²SCAN", "starting_structure": "a calculated one from the Alexandria database"}, "ground_state": {"method": "r²SCAN", "program": "our DFT code", "energy_above_hull_meV_per_atom": 33, "magnetic_order": "ferromagnetic", "kind_of_order_is_decided_in_this_method": false}, "notes_on_the_results": {"notes": ["Within 1.5 eV of the Fermi level the density of states, per eV and atom and averaged over about 0.1 eV, is highest (1.57) at −1.15 eV. Within 1.5 eV of the Fermi level it is lowest (0.26) at +0.30 eV.", "The remaining notes are on the crystal's structure and ground state.", "The crystal lies 33 meV per atom above another structure of this formula, one from Alexandria in space group R-3m.", "The magnetic order is undecided, since the lowest states are too close to rank with confidence. DFT often gives a metal weak moments that the real one lacks, so this one's may not be real."]}, "run_times": {"this_property": ["Our DFT code, r²SCAN single point with density of states, 2 runs (4 atoms, 10×10×10 k-mesh, 18×18×18 k-mesh for the density of states, spin-polarised): 55 to 56 s each on 16 vCPUs (AMD EPYC).", "Of these, the runs added for the analysis of the shells (methods run: r²SCAN) used 15 vCPU-minutes.", "Of these, the runs added for the analysis of the Fermi level (methods run: r²SCAN) used 15 vCPU-minutes.", "A calculation may also rest on runs that weren't added for it."]}}